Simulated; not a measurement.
{"formula": "CaZnF4", "space_group": "I4_1/a", "property": "point defect", "of": {"defect": "Y on Ca's site"}, "method": {"name": "r²SCAN supercell at one k-point, searched from several starting structures in PBEsol, corrected for its size, and set against HSE06's band edges", "program": "VASP 6.6.1, with our DFT code for the band edges and the permittivity, and pydefect 0.10.1 for the correction", "known_error": "Twenty donors' levels were 0.15 eV from measured ones on average, but the seven deeper than 0.1 eV were 0.4 off and the worst 1.4; formation energies were 0.5 eV off for Schottky and Frenkel pairs, nearly all in halides, and a like calculation of neutral oxygen vacancies was 0.8 eV off."}, "notes": ["Charges from +1 to −1 were calculated, in a supercell of 60 atoms whose images lie 10.0 Å apart. There, at one mean-value k-point, away from Γ, VASP relaxed eleven defect structures with PBEsol, and then, with r²SCAN, the best at each charge that the defect held. A relaxation stops, often at its first step in the second functional, once it is predicted to gain under 4 meV more in the first or 8 meV in the second, and that gain is counted. One that runs out of steps may have up to 50 meV left. The size correction (after Kumagai and Oba) uses a static permittivity of 10.9 to 13.0 by axis.", "Only the nearest neighbours are listed, so longer bonds may be left out.", "The remaining notes are on the crystal's structure and ground state.", "The gap of a halide in r²SCAN is typically 25 to 35% too narrow, by our tests."], "caution": "Some of these results are doubtful; see the notes after them.", "values": {"stable_charges": null, "transition_levels": null, "formation_energy_with_fermi_level_at_valence_band_top_eV": null, "formation_energy_with_fermi_level_in_mid_gap_eV": null}, "structure": {"origin_choice": 2, "cell": {"a": 5.256, "c": 10.988}, "sites": [["Ca", "4a", 0, 0.25, 0.125], ["Zn", "4b", 0, 0.25, 0.625], ["F", "16f", 0.1795, 0.0095, 0.2857]], "relaxed_in": "r²SCAN", "starting_structure": "a measured one from the Crystallography Open Database"}, "ground_state": {"method": "r²SCAN", "program": "our DFT code", "energy_above_hull_meV_per_atom": 13, "magnetic_order": "none"}, "notes_on_the_results": {"notes": ["The band edges are HSE06's, by our DFT code, 7.8 eV apart. Aligned by the mean electrostatic potential, HSE06's valence-band top lies 1.22 eV below r²SCAN's, and its conduction-band bottom 0.50 eV above r²SCAN's, whose gap is 6.03 eV with the supercell's settings. Unless it is said below, a deep level stays put while those edges move, so its depth changes by that edge's shift.", "The defect's levels aren't settled, since at a charge of −1 the whole cell rearranged. Started from the same rearrangement, the perfect supercell gains nothing that matters in PBEsol, so the rearrangement is the defect's own, and reaches too far for this cell.", "The study goes on without counting those runs of the defect, so none of the numbers below is settled. That leaves no calculated state at a charge of −1, though one there may be stable. It may lie far lower, so any formation energy below may be far too high, and any charge beyond those that were calculated is a guess. As the Fermi level rises through the gap, the defect's charge goes from +1 to 0. (+1/0) lies 6.81 eV above the valence-band top and 0.95 eV below the conduction-band bottom: its electron traps itself on a single Zn (one with 4 F neighbours). That comes from the closed shell's own orbital, counted from the band edge, which avoids the self-interaction that spreads such a carrier. This level moves with that edge, so HSE06's shift is no part of its depth.", "At a charge of +1, it has 8 F at 2.23 to 2.31 Å, where Ca had 8 F at 2.32 to 2.37 Å. At a charge of 0 the defect has the trapped electron. 57% of its orbital is on one Zn, with 29% in all on four F nearby. The Zn's 4 bonds to F, of 1.92 to 1.97 Å, lengthen by between 0.18 and 0.30 Å.", "Formation energy, not settled: −1.47 eV with the Fermi level in mid-gap (−5.35 eV at the valence-band top and 1.46 eV at the conduction-band bottom), under the conditions of growth that favour the defect most, with chemical potentials, counted from the elements at 0 K, of −6.29 eV for Y and −4.96 eV for Ca, in equilibrium with elemental Zn, solid CaF₂ from the Materials Project, solid ZnF₂ from the Materials Project and solid YF₃ from the Materials Project. Where the energy is below zero, the defect would form until it had moved the Fermi level. These energies put the crystal 13 meV per atom above its competing phases of other formulas, which is within the functional's error, so it is taken as level with them, which narrows the chemical potentials' range or fixes them.", "At a charge of 0 the defect can capture a hole from the valence-band top, which frees 6.81 eV. Its luminescence isn't settled, since its levels aren't, so these numbers are only for information. The atoms then move, by 4.4 amu^½ Å in mass-weighted distance, and give 2.26 eV to phonons, so the emission peaks at 4.54 eV. Of that relaxation, 0.64 eV is the correction for the cell's size, mostly for the ions' polarisation beyond it. The motion and its forces are only those within the cell. By the forces that set off that motion, the phonons' mean energy is 42 meV, and so the Huang–Rhys factor is 53. That makes the band 0.73 eV wide at half its height in the cold, and 0.89 eV at 300 K. The two states' parabolas cross 2.3 eV up, which is the classical barrier to capture without light. Any error in HSE06's gap passes into these energies.", "At a charge of −1 the extra electrons spread widely from each of the search's usual starting structures that settled in PBEsol, whose conduction band lies too low. So four distorted starting structures were relaxed again at a k-point where that band lies 0.88 eV higher. The lowest structure that kept those electrons localised was relaxed in r²SCAN at the usual k-point, but gave no such state there. A DX centre isn't ruled out.", "These further numbers aren't settled. A state at a charge of −1 isn't counted, since the whole cell rearranged. If it is counted, then by r²SCAN's own states, at +1 and −1, without the trapped one, (+1/−1) lies 1.00 eV below the conduction-band bottom.", "The remaining notes are on the crystal's structure and ground state.", "Learned potentials relaxed some other structures of this formula and put them higher, and DFT didn't calculate them, so one may still be lower."]}, "run_times": {"this_property": ["Our DFT code, r²SCAN single point (12 atoms, 75 k-points): 7 s on 4 vCPUs (AMD EPYC).", "Our DFT code, HSE06 single point (12 atoms, 32 k-points): 13 s on 16 vCPUs (AMD EPYC).", "Our DFT code, r²SCAN single point with band energies (12 atoms, 128 k-points, bands at 4 k-points): 6 s on 4 vCPUs (AMD EPYC).", "Our DFT code, r²SCAN DFPT Γ-point phonons, permittivity and Born charges with their ground state (12 atoms, 75 k-points, further k-points of its own for the field's response): 14 s on 16 vCPUs (AMD EPYC).", "pydefect, finite-size charge corrections, 15 runs: 2 to 4 s each on 4 vCPUs, summing to 35 s.", "Its runs, timed or not, include those on the perfect crystal, and any on an element, but not those behind its hull of competing phases."]}}